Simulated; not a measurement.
{"formula": "KMgInI4", "space_group": "P2_1/m", "property": "electric field gradients and quadrupole couplings", "method": {"name": "r²SCAN+rVV10", "program": "dft", "known_error": "In our tests on 74 crystals, 83 quadrupole couplings of various elements lay typically 10% from the measured ones, and within 25% four times in five, though small ones can be far off."}, "notes": ["The gradients are for atoms at rest. Vzz is the tensor's principal value of largest size. A coupling is the size of eQVzz/h, for the isotope's tabulated quadrupole moment Q (Stone, IAEA, INDC(NDS)-0833, 2021). A site's number counts its element's sites in the structure's order.", "Spin–orbit coupling is left out, which can move the gradients at and beside In and I. In our tests it moved some heavy elements' by next to nothing, and Bi's in Bi₂Se₃ by over half.", "The remaining notes are on the crystal's structure and ground state.", "The gap of a halide in r²SCAN+rVV10 is typically 25 to 35% too narrow, by our tests."], "values": {"sites": {"K": {"Vzz_1e21_V_per_m2": -0.63, "asymmetry": 0.55, "isotope": "39K", "quadrupole_coupling_size_MHz": 0.913, "highest_NQR_line_MHz": 0.479}, "Mg": {"Vzz_1e21_V_per_m2": 0.29, "asymmetry": 0.51, "isotope": "25Mg", "quadrupole_coupling_size_MHz": 1.39, "highest_NQR_line_MHz": 0.4}, "In": {"Vzz_1e21_V_per_m2": 3.49, "asymmetry": 0.4, "isotope": "115In", "quadrupole_coupling_size_MHz": 65.1, "highest_NQR_line_MHz": 10.7}, "I1": {"Vzz_1e21_V_per_m2": 17.9, "asymmetry": 0.38, "Vzz_axis": "towards a neighbouring Mg", "isotope": "127I", "quadrupole_coupling_size_MHz": 298, "highest_NQR_line_MHz": 87.0}, "I2": {"Vzz_1e21_V_per_m2": 17.8, "asymmetry": 0.45, "Vzz_axis": "towards a neighbouring Mg", "isotope": "127I", "quadrupole_coupling_size_MHz": 296, "highest_NQR_line_MHz": 85.6}, "I3": {"Vzz_1e21_V_per_m2": 9.65, "asymmetry": 0.07, "Vzz_axis": "towards a neighbouring Mg", "isotope": "127I", "quadrupole_coupling_size_MHz": 161, "highest_NQR_line_MHz": 48.1}}}, "structure": {"cell": {"a": 7.814, "b": 8.081, "c": 9.485, "beta": 107.59}, "sites": [["K", "2e", 0.2459, 0.25, 0.0617], ["Mg", "2e", 0.7733, 0.25, 0.6924], ["In", "2e", 0.2252, 0.25, 0.5537], ["I", "2e", 0.5732, 0.25, 0.8813], ["I", "2e", 0.5784, 0.25, 0.4029], ["I", "4f", -0.0089, 0.0073, 0.2432]], "relaxed_in": "r²SCAN+rVV10", "starting_structure": "a calculated one from the Alexandria database"}, "ground_state": {"method": "r²SCAN+rVV10", "program": "dft", "energy_above_hull_meV_per_atom": 45, "magnetic_order": "none"}, "notes_on_the_results": {"notes": ["By Löwdin's projections, I1's p orbital along the axis of Vzz holds 1.82 electrons, and the two across it 1.89 each on average; I2's p orbital along the axis of Vzz holds 1.82 electrons, and the two across it 1.87 each on average; I3's p orbital along the axis of Vzz holds 1.83 electrons, and the two across it 1.86 each on average. These counts move charge from anions to cations, so they compare only between sites with like neighbours, and to about 0.03 electron. In our tests an imbalance of under 0.2 electron followed the gradient poorly."]}, "run_times": {"this_property": ["r²SCAN+rVV10 single point with electric field gradients (14 atoms, 72 k-points): 8 s on 16 vCPUs (AMD EPYC).", "r²SCAN+rVV10 single point (14 atoms, 72 k-points): 31 s on 16 vCPUs (Intel Xeon).", "Together these used 10 vCPU-minutes."]}}